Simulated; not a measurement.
{"formula": "Cs4AuHCl2", "space_group": "P2/m", "property": "electric field gradients and quadrupole couplings", "method": {"name": "r²SCAN+rVV10", "program": "dft", "known_error": "These runs use's own PAW data, which differ from the ground state's."}, "notes": ["The gradients are for atoms at rest. Vzz is the tensor's principal value of largest size. A coupling is the size of eQVzz/h, for the isotope's tabulated quadrupole moment Q (Stone, IAEA, INDC(NDS)-0833, 2021). A site's number counts its element's sites in the structure's order.", "Spin–orbit coupling is left out, which can move the gradients at and beside Au. In our tests it moved some heavy elements' by next to nothing, and Bi's in Bi₂Se₃ by over half.", "Our tests had no ²H.", "The remaining notes are on the crystal's structure and ground state.", "In our tests on compounds of Rh, Ir, Pd, Pt or Au with oxygen or a halogen, the gap in r²SCAN+rVV10 was typically 30 to 50% narrower than HSE06's, which may itself be too wide."], "caution": "Some of these results are doubtful; see the notes after them.", "structure": {"cell": {"a": 8.451, "b": 4.844, "c": 8.431, "beta": 109.24}, "sites": [["Cs", "2m", 0.2417, 0, 0.7354], ["Cs", "2n", 0.2504, 0.5, 0.2636], ["Au", "1a", 0, 0, 0], ["H", "1f", 0, 0.5, 0.5], ["Cl", "1e", 0.5, 0.5, 0], ["Cl", "1g", 0.5, 0, 0.5]], "relaxed_in": "r²SCAN+rVV10", "starting_structure": "a calculated one from the Alexandria database"}, "values": {"sites": {"Cs1": {"Vzz_1e21_V_per_m2": -0.21, "asymmetry": 0.85, "isotope": "133Cs", "quadrupole_coupling_size_MHz": 0.017, "highest_NQR_line_MHz": 0.003}, "Cs2": {"Vzz_1e21_V_per_m2": -0.24, "asymmetry": 0.18, "isotope": "133Cs", "quadrupole_coupling_size_MHz": 0.02, "highest_NQR_line_MHz": 0.004}, "Au": {"Vzz_1e21_V_per_m2": 1.01, "asymmetry": 0.02, "Vzz_axis": "at 52° to its shortest bond (to Cs)", "isotope": "197Au", "quadrupole_coupling_size_MHz": 13.3, "highest_NQR_line_MHz": 6.67}, "H": {"Vzz_1e21_V_per_m2": -0.007, "asymmetry": 0.25, "isotope": "2H", "quadrupole_coupling_size_MHz": 0.0005, "highest_NQR_line_MHz": 0.0004}, "Cl1": {"Vzz_1e21_V_per_m2": 0.25, "asymmetry": 0.85, "isotope": "35Cl", "quadrupole_coupling_size_MHz": 0.495, "highest_NQR_line_MHz": 0.276}, "Cl2": {"Vzz_1e21_V_per_m2": -0.186, "asymmetry": 0.2, "isotope": "35Cl", "quadrupole_coupling_size_MHz": 0.368, "highest_NQR_line_MHz": 0.185}}}, "ground_state": {"method": "r²SCAN+rVV10", "program": "dft", "energy_above_hull_meV_per_atom": 68, "magnetic_order": "none"}, "notes_on_the_results": {"notes": ["By Löwdin's projections in the DFT code, Au's d orbitals hold 9.81 electrons, and dxy + dx²−y² − (dxz + dyz)/2 − dz² is 0.00, with z along the axis of Vzz. These counts move charge from anions to cations, so they compare only between sites with like neighbours, and to about 0.03 electron. A positive imbalance makes Vzz more positive, but uneven p orbitals, which aren't counted, often outweigh it.", "The gradient at Au is less sure than the known error says. Those of linear gold(I) were 11 to 38% too small, and those of square-planar gold(III) up to 1.9 mm/s off, most of all where the measured one is near zero.", "Where the asymmetry is near 1, Vzz's sign and axis say little."]}, "run_times": {"this_property": ["r²SCAN+rVV10 single point with electric field gradients (8 atoms, 120 k-points): 27 s on 4 vCPUs (Intel Xeon).", "r²SCAN+rVV10 single point (8 atoms, 120 k-points): 27 s on 4 vCPUs (Intel Xeon).", "Together these used 3.6 vCPU-minutes."]}}